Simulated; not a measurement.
{"subject": "Segregation of B in place of Si to the coincidence interface of tetragonal MoSi2(110) with Ta-terminated WC-type TaN(0001)", "series": ["Guests in place of Si at the coincidence interface of tetragonal MoSi2(110) with Ta-terminated WC-type TaN(0001), in which the guest changes", "B in place of Si at the interfaces of MoSi2 (C11b), in which the other material or the faces that meet changes"], "method": "Plane-wave PAW r²SCAN, at a cutoff of 510 eV, with no spin–orbit coupling, zero-point energy or entropy. The periodic cell has 135 sites and one guest for every 0.71 nm² of the interface, 9.0 Å from its images. Its size is fixed, and its second interface, whose atoms are held, is 13.6 Å away across the MoSi2. The learned potential PET-MAD proposed forms at the interface from 80 starts. r²SCAN relaxed 7 of those forms, mostly the likeliest to be lowest. The perfect crystal, in a cell of 81 sites, was searched likewise. Throughout, the perfect crystal included, the guest replaces one Si atom. It may prefer another sort of site, which isn't compared here. A guest beside a vacancy wasn't tried, and a large one may lie lower there. Nor was it tried on the sites of the TaN or inside that, where it may lie lower. Relaxations ran to 0.015 eV/Å, looser than the program's default, on 6 k-points with a Gaussian smearing of 0.25 eV. Each energy is a single point on 34 k-points, at a smearing of 0.15 eV, with a search for lower electronic states, extrapolated to no smearing. In those the program solves a few k-points and interpolates to the rest, which isn't its default, and the search's trials take a coarser mesh. The other cells' meshes are about as dense. The other methods are such single points on r²SCAN's lowest structures, scaled to their own volume of MoSi2: PBEsol (480 eV, lengths × 0.9978) and RPBE (480 eV, lengths × 1.0101). Neighbours are an element's atoms up to 1.25 times as far as its nearest. A segregation energy is a form's energy less that of the guest's lowest form in the perfect crystal, so a negative one means that the interface binds it. The perfect crystal's lowest form was also relaxed in r²SCAN in a cell of 432 sites. That changes its lowest energy by -0.05 eV in r²SCAN, -0.03 eV in PBEsol and -0.04 eV in RPBE, and the segregation energies count from there. Whether the guest would dissolve or precipitate isn't tested.", "known_errors": "In our tests on 6 cases at interfaces, twice the area moved the lowest segregation energy by 0.04 eV on average (8% of the mean size, and at most 0.11 eV), and the change in the work of separation by 0.07 eV on average (8% of the mean size, and at most 0.18 eV). Harder searches on other potentials found a form over 0.05 eV lower, in the bulk or at the interface, in none of 20 random cases, and on the faces in 4 of 20. None of those tests had a compound wire or SiO2. In MoSi2 and WSi2 a defect's energy can converge slowly with the cell's size. So a weak binding's sign may differ at a lower coverage. ", "lab_check": "Too few measurements could be compared to pass or fail our segregation energies at interfaces. Against the only one, a loosely measured enthalpy at Al's interface with Al₂O₃, r²SCAN bound the guest too weakly, by 57% of the measured size.", "clean_interface": {"method": "r²SCAN", "surface_cells_of_wire_and_partner": [4, 9], "angle_between_their_shortest_lattice_vectors_deg": 0.1, "wire_strain_percent": 0, "partner_principal_strains_percent": [2.8, 2.5], "wire_thickness_A": 13.6, "partner_thickness_A": 11.0, "wire_atoms_in_a_full_layer": 12, "wire_atoms_added_at_the_interface": 0, "wires_outer_layers": [{"atoms": 12, "spacing_from_the_partners_first_layer_A": 2.36}], "pairs_across_the_interface": {"Mo-N": {"shortest_A": 3.85}, "Mo-Ta": {"shortest_A": 2.56, "within_3.89_A": {"pairs_per_nm2": 24.0, "mean_A": 3.26}}, "Si-N": {"shortest_A": 3.72}, "Si-Ta": {"shortest_A": 2.53, "within_3.37_A": {"pairs_per_nm2": 25.4, "mean_A": 2.82}}}, "work_of_separation_J_m2": 4.58, "work_of_parting_one_layer_within_the_wire_J_m2": 3.77, "found_by": "learned potentials' searches over translations and the number of the wire's formula units, with the lowest forms relaxed in r²SCAN. The orientation and termination were chosen, and the interface was kept sharp."}, "in_the_perfect_crystal": [{"form": "in place of Si", "r²SCAN": {"site_without_the_guest": {"neighbours": "9 Si at a mean 2.88 Å and 5 Mo at a mean 2.60 Å", "Voronoi_volume_A3": 13.4}, "guest_to_neighbours_A": {"Si": [2.38, 2.61, 2.61, 2.61, 2.62], "Mo": [2.51, 2.51, 2.51, 2.51, 2.77]}, "guest_Voronoi_volume_A3": 12.7, "largest_move_of_the_host_A": 0.09, "guest_Bader_charge_e": -0.56}}], "at_the_interface": [{"form": "in place of Si, 1.4 Å from the plane", "such_places_per_nm2": 1.41, "r²SCAN": {"site_without_the_guest": {"neighbours": "4 Mo at a mean 2.58 Å, 6 Si at a mean 2.71 Å and 1 Ta at a mean 2.53 Å", "Voronoi_volume_A3": 13.2}, "guest_to_neighbours_A": {"Si": [2.31, 2.4, 2.43, 2.49], "Mo": [2.32, 2.59, 2.64, 2.68], "Ta": [2.37]}, "guest_Voronoi_volume_A3": 11.7, "largest_move_of_the_host_A": 0.22, "guest_Bader_charge_e": -0.84, "segregation_energy_eV": -1.1}}, {"form": "in place of Si, 1.4 Å from the plane", "such_places_per_nm2": 1.41, "r²SCAN": {"site_without_the_guest": {"neighbours": "4 Mo at a mean 2.57 Å, 6 Si at a mean 2.72 Å and 1 Ta at a mean 2.53 Å", "Voronoi_volume_A3": 13.2}, "guest_to_neighbours_A": {"Mo": [2.3, 2.56, 2.61, 2.64], "Si": [2.35, 2.38, 2.47, 2.55], "Ta": [2.36]}, "guest_Voronoi_volume_A3": 11.7, "largest_move_of_the_host_A": 0.27, "guest_Bader_charge_e": -0.82, "segregation_energy_eV": -1.09}}, {"form": "in place of Si, 0.4 Å from the plane", "such_places_per_nm2": 1.41, "r²SCAN": {"site_without_the_guest": {"neighbours": "4 Si at a mean 2.62 Å, 4 Mo at a mean 2.64 Å and 2 Ta at a mean 2.75 Å", "Voronoi_volume_A3": 14.3}, "guest_off_that_site_A": 1.09, "guest_to_neighbours_A": {"Si": [2.01], "Ta": [2.26, 2.39, 2.42], "Mo": [2.3, 2.43]}, "guest_Voronoi_volume_A3": 13.1, "largest_move_of_the_host_A": 0.21, "guest_Bader_charge_e": -1.3, "segregation_energy_eV": -0.97}}, {"form": "in place of Si, 0.4 Å from the plane", "such_places_per_nm2": 1.41, "r²SCAN": {"site_without_the_guest": {"neighbours": "4 Si at a mean 2.63 Å, 4 Mo at a mean 2.68 Å and 3 Ta at a mean 2.85 Å", "Voronoi_volume_A3": 14.4}, "guest_off_that_site_A": 1.15, "guest_to_neighbours_A": {"Si": [2.04], "Ta": [2.31, 2.32, 2.47], "Mo": [2.35, 2.37]}, "guest_Voronoi_volume_A3": 13.2, "largest_move_of_the_host_A": 0.21, "guest_Bader_charge_e": -1.33, "segregation_energy_eV": -0.8}}, {"form": "in place of Si, 0.5 Å from the plane (the roomiest site)", "such_places_per_nm2": 1.41, "r²SCAN": {"site_without_the_guest": {"neighbours": "4 Si at a mean 2.64 Å, 4 Mo at a mean 2.65 Å and 2 Ta at a mean 2.76 Å", "Voronoi_volume_A3": 14.5}, "guest_off_that_site_A": 1.08, "guest_to_neighbours_A": {"Si": [2.04], "Mo": [2.3, 2.4], "Ta": [2.31, 2.41, 2.41]}, "guest_Voronoi_volume_A3": 13.3, "largest_move_of_the_host_A": 0.11, "guest_Bader_charge_e": -1.26, "segregation_energy_eV": -0.74}}, {"form": "in place of Si, 0.6 Å from the plane", "such_places_per_nm2": 1.41, "r²SCAN": {"site_without_the_guest": {"neighbours": "4 Mo at a mean 2.60 Å, 5 Si at a mean 2.79 Å and 3 Ta at a mean 2.91 Å", "Voronoi_volume_A3": 14.4}, "guest_off_that_site_A": 0.82, "guest_to_neighbours_A": {"Si": [2.11], "Mo": [2.3, 2.4], "Ta": [2.36, 2.46, 2.47]}, "guest_Voronoi_volume_A3": 13.5, "largest_move_of_the_host_A": 0.19, "guest_Bader_charge_e": -1.14, "segregation_energy_eV": -0.48}}, {"form": "in place of Si, 3.5 Å from the plane (the tightest site)", "such_places_per_nm2": 1.41, "r²SCAN": {"site_without_the_guest": {"neighbours": "5 Si at a mean 2.57 Å and 5 Mo at a mean 2.60 Å", "Voronoi_volume_A3": 13.0}, "guest_to_neighbours_A": {"Si": [2.3, 2.33, 2.64, 2.64, 2.66], "Mo": [2.47, 2.49, 2.49, 2.51, 2.84]}, "guest_Voronoi_volume_A3": 12.2, "largest_move_of_the_host_A": 0.19, "guest_Bader_charge_e": -0.6, "segregation_energy_eV": -0.35}}], "lowest_form": {"segregation_energy_eV": {"r²SCAN": -1.1, "PBEsol": -1.01, "RPBE": -1.02}, "agreement": "The methods agree on the sign. In r²SCAN, PBEsol and RPBE the interface binds the guest. They span 0.09 eV, or 8% of the largest."}, "cohesion": {"method": "The cell is parted between its two materials by 13 Å of vacuum, with a dipole correction, and relaxed. The change in the work of separation is the guest's energy on the faces less that in its lowest form at the interface (Rice and Wang's measure), so a positive one strengthens it and a negative one embrittles it. This is ideal brittle parting, with no plasticity, and it matters only as far as the guest gathers there. r²SCAN relaxed 3 of the potential's forms on the faces. The two materials stay joined at the cell's second interface.", "lab_check": "This sort missed its lab check, of the sign of a guest's effect on adhesion. With the guest in the lowest form that counted on either face, r²SCAN (in some cases r²SCAN+rVV10) had the right sign in 12 of 13 cases where it lowers a measured adhesion, and in 6 of 11 where it raises one (3 of 11 before we found values on oxides' faces unsound, and stopped counting them). With the guest kept on the wire's face those were 9 of 13 and 9 of 11. Most of the measurements are loose, and a bare face can be far more reactive than a real one.", "doubts": ["Some of these results are doubtful; see the notes after them."], "with_the_guest_on_the_face_of_the_wire": {"form": "0.9 Å beneath the outermost plane of the face of MoSi2, with one Si site left empty 1.6 Å away", "r²SCAN": {"site_without_the_guest": {"neighbours": "4 Si at a mean 2.61 Å and 4 Mo at a mean 2.61 Å"}, "guest_off_that_site_A": 1.57, "guest_to_neighbours_A": {"Si": [2.0, 2.03, 2.03], "Mo": [2.31, 2.38, 2.53, 2.66]}, "guest_Voronoi_volume_A3": 13.1, "largest_move_of_the_host_A": 0.38, "guest_Bader_charge_e": -1.69, "change_in_work_function_eV": 0.19, "segregation_energy_eV": -0.32}, "change_in_work_of_separation_eV_per_guest": {"r²SCAN": 0.78, "PBEsol": 0.99, "RPBE": 0.8}, "at_this_coverage": {"r²SCAN": {"J_m2": 0.18, "percent_of_the_clean_work": 3.9}}, "agreement": "The methods agree on the sign. In r²SCAN, PBEsol and RPBE it raises the work of this parting, which isn't the easiest. They span 0.21 eV, or 21% of the largest."}, "with_the_guest_on_the_face_of_the_other_material": {"form": "1.3 Å beyond the outermost plane of the face of TaN, with one Si site left empty on the other face", "r²SCAN": {"site_without_the_guest": {"neighbours": "4 Si at a mean 2.61 Å and 4 Mo at a mean 2.61 Å"}, "guest_to_neighbours_A": {"Ta": [2.18, 2.18, 2.18]}, "largest_move_of_the_host_A": 0.07, "guest_Bader_charge_e": -1.3, "change_in_work_function_eV": 0.06, "segregation_energy_eV": -0.97}, "change_in_work_of_separation_eV_per_guest": {"r²SCAN": 0.13, "PBEsol": 0.77, "RPBE": 0.2}, "at_this_coverage": {"r²SCAN": {"J_m2": 0.03, "percent_of_the_clean_work": 0.6}}, "agreement": "The methods agree on the sign. In r²SCAN, PBEsol and RPBE it raises the work of separation of the interface. They span 0.64 eV, or 83% of the largest."}, "notes_on_the_results": {"doubts": ["In r²SCAN, on the faces, the cell without the guest is magnetic, which may be an artefact.", "The clean MoSi2 parts more easily within itself, so this isn't where the joint would break, and its own atoms may also gain by staying on the other face."]}}, "structure": {"about": "The lowest form at the interface, relaxed in r²SCAN, in Å, from the guest outwards. The interface is normal to z.", "cell": [[9.035, 0.0, 0.0], [4.496, 7.837, 0.0], [-0.118, 0.205, 24.664]], "atoms": "B 0.00 0.00 0.00; Si -1.12 -0.62 -1.92; Mo 1.10 0.66 -1.93; Ta 0.01 -0.13 2.37; Si -0.04 -2.38 0.36; Si -2.11 1.14 0.38; Si 2.15 1.20 0.39; Mo -0.03 2.58 0.25; Mo 2.27 -1.31 0.25; Mo -2.31 -1.32 0.25; Si 1.13 -1.94 -1.97; Si -1.15 1.98 -1.97; Ta 1.51 2.43 2.63; Ta -1.59 2.41 2.62; Si 3.37 -0.62 -1.96; Mo -1.14 -3.22 -1.98; Si 1.10 3.28 -1.97; Mo -3.41 0.69 -1.94; Ta 2.97 -0.22 2.68; Ta -3.01 -0.22 2.68; Ta 1.40 -2.85 2.59; Ta -1.43 -2.85 2.62; Si 0.00 0.04 -4.23; Si 3.37 2.00 -1.90; N 1.47 0.65 4.05; N -1.51 0.66 4.05; Si -3.37 -1.91 -2.05; N 0.00 -1.98 4.06; Si -2.32 -3.90 0.34; Si 4.53 0.13 0.45; Si -0.03 -2.59 -4.23; Mo 2.25 -1.27 -4.24; Si 2.23 1.33 -4.24; Mo -2.27 -1.26 -4.25; Si -2.29 1.33 -4.22; Mo -0.02 2.64 -4.25; N -0.03 3.25 4.03; Si -4.52 -2.55 0.01; Mo 4.49 2.80 0.28; N 2.98 -1.97 4.04; N -3.01 -1.97 4.05; Ta -0.02 -0.23 5.45; Ta 4.51 2.25 2.75; Ta -4.54 -2.83 2.51; N 2.99 3.25 4.09; N 4.50 0.58 4.16; Ta 1.48 2.38 5.49; Si -2.24 -3.88 -4.23; Ta -1.53 2.38 5.49; Si 4.51 0.05 -4.22; Si 2.26 -3.88 -4.26; Ta 2.99 -0.25 5.51; Ta -3.02 -0.25 5.50; Ta -1.52 -2.85 5.47; Ta 1.50 -2.85 5.48; Mo 1.11 0.69 -6.52; Si -1.15 -0.63 -6.53; Mo 4.49 2.64 -4.24; Si -4.54 -2.59 -4.26; Si 5.61 3.30 -1.94; Mo -5.66 -3.25 -2.02; Si 1.12 -1.91 -6.50; Si -1.13 2.01 -6.50; N 1.48 0.63 6.93; N -1.51 0.63 6.92; N -0.01 -1.97 6.91; Si 3.36 -0.62 -6.50; Mo -1.14 -3.22 -6.52; Mo -3.40 0.69 -6.50; Si 1.10 3.30 -6.51; Ta 4.49 2.36 5.53; Si -3.38 -1.92 -6.52; Si 3.38 2.01 -6.52; N -0.03 3.24 6.92; Ta -4.53 -2.85 5.46; Si -6.68 -3.91 0.34; N -3.03 -1.99 6.90; N 3.00 -1.98 6.93; N 5.99 3.25 4.10; N 2.98 3.24 6.93; N 4.49 0.62 6.95; Ta -0.01 -0.25 8.35; Si -0.02 0.05 -8.79; Ta 1.49 2.37 8.36; Ta -1.52 2.36 8.38; Ta -3.03 -0.24 8.35; Ta 2.99 -0.25 8.39; Ta -1.52 -2.85 8.33; Ta 1.50 -2.86 8.37; Si -2.31 1.33 -8.73; Mo 2.23 -1.26 -8.77; Si 2.23 1.35 -8.80; Mo -0.01 2.67 -8.78; Mo -2.26 -1.27 -8.81; Si -0.01 -2.58 -8.82; Si 5.60 3.30 -6.52; Mo -5.65 -3.23 -6.52; N 6.00 3.24 6.94; Ta 4.49 2.37 8.38; Si 4.53 0.05 -8.73; Si 2.26 -3.86 -8.80; Ta -4.54 -2.86 8.33; Si -2.24 -3.87 -8.84; N -1.50 0.62 9.78; N 1.48 0.62 9.82; N -0.01 -2.00 9.77; Mo 4.50 2.65 -8.79; Si -4.52 -2.57 -8.80; N -0.01 3.22 9.78; N -3.07 -1.97 9.70; N 3.00 -2.01 9.81; N 2.99 3.25 9.77; N 4.51 0.63 9.81; Si -1.18 1.98 -10.82; Mo 1.06 0.73 -11.04; Ta 0.00 -0.30 11.23; Si -1.23 -0.58 -11.17; Si 1.16 -1.81 -11.14; Si 3.42 -0.61 -10.82; Mo -3.45 0.69 -11.03; Mo -1.02 -3.29 -11.05; Ta 1.54 2.36 11.23; Ta -3.00 -0.23 11.18; Ta -1.63 -2.78 11.12; Ta -1.48 2.36 11.32; Si 1.05 3.37 -11.16; Ta 1.45 -2.94 11.26; Ta 3.01 -0.27 11.34; Si 3.34 1.94 -11.14; Si -3.34 -1.93 -11.27; N 6.01 3.24 9.79; Ta 4.53 2.44 11.23; Ta -4.54 -2.89 11.17; Mo -5.67 -3.17 -11.05; Si 5.69 3.24 -11.15"}, "run_times": ["relaxations with the learned potential PET-MAD, which propose the guest's sites, 3 runs (81 to 135 atoms): 52 to 349 s each on 16 vCPUs (AMD EPYC, Intel Xeon).", "r²SCAN relaxation, 13 runs (81 to 135 atoms): 67 to 1,751 s each on 8 vCPUs (AMD EPYC, Intel Xeon).", "r²SCAN single point, with a search for lower electronic states, in the DFT code, 4 runs (81 atoms): 231 to 540 s each on 8 vCPUs (AMD EPYC, Intel Xeon).", "PBEsol stresses of the perfect crystal, for its lattice, in the DFT code (3 atoms): 20 s on 16 vCPUs (AMD EPYC).", "PBEsol single point, with a search for lower electronic states, in the DFT code, 4 runs (81 atoms): 78 to 196 s each on 8 vCPUs (AMD EPYC).", "RPBE stresses of the perfect crystal, for its lattice, in the DFT code (3 atoms): 19 s on 16 vCPUs (AMD EPYC).", "RPBE single point, with a search for lower electronic states, in the DFT code, 4 runs (81 atoms): 85 to 504 s each on 8 vCPUs (AMD EPYC, Intel Xeon).", "r²SCAN single point, with a search for lower electronic states, in the DFT code, 3 runs (135 atoms): 793 to 815 s each on 16 vCPUs (AMD EPYC, Intel Xeon).", "r²SCAN single point, with a search for lower electronic states, in the DFT code, 9 runs (135 to 432 atoms): 42 to 185 s each on one H100.", "PBEsol single point, with a search for lower electronic states, in the DFT code, 5 runs (135 to 432 atoms): 21 to 102 s each on one H100.", "PBEsol single point, with a search for lower electronic states, in the DFT code, 2 runs (135 atoms): 23 to 97 s each on one H200.", "RPBE single point, with a search for lower electronic states, in the DFT code, 5 runs (135 to 432 atoms): 19 to 109 s each on one H100.", "RPBE single point, with a search for lower electronic states, in the DFT code, 2 runs (135 atoms): 31 to 83 s each on one H200.", "r²SCAN relaxation, in which at least one calculation stopped for want of memory, 5 runs: 716 to 2,116 s each on 8 vCPUs (AMD EPYC, Intel Xeon).", "r²SCAN relaxation (135 atoms): 16 s on one H200.", "r²SCAN relaxation, 5 runs (135 to 432 atoms): 18 to 27 s each on one H100.", "r²SCAN single point, with a search for lower electronic states, in the DFT code (135 atoms): 166 s on one H200.", "rev-vdW-DF2 stresses of the perfect crystal, for its lattice, in the DFT code (3 atoms): 36 s on 16 vCPUs (Intel Xeon).", "rev-vdW-DF2 single point, with a search for lower electronic states, in the DFT code, 2 runs (81 atoms): 101 to 112 s each on 8 vCPUs (AMD EPYC).", "rev-vdW-DF2 single point, with a search for lower electronic states, in the DFT code, 2 runs (432 atoms): 21 to 34 s each on one H100."]}